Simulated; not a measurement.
{"formula": "Mo2N", "space_group": "I4_1/amd", "property": "the elastic constants, and the bulk, shear and Young's moduli", "method": {"name": "small strains, starting from the crystal as relaxed in PBE+D3", "program": "our DFT code", "run_in": "PBE+D3", "as_run": ["Our DFT code strained the relaxed crystal, in PBE+D3."], "in_general": "The cell is strained slightly along each independent direction, its atoms are relaxed, and the elastic constants are read from the stresses, in the ground state's own method and magnetic order. The moduli are Hill's means for a dense polycrystal at 0 K. They say how a perfect crystal gives at first, and nothing of when it yields or breaks. Our DFT code, VASP or ABINIT gives the forces and stresses, and our own scripts fit the constants to them. Outside our DFT code they also relax the atoms, and they correct VASP's stress for its cutoff."}, "notes": ["Our DFT code strained the relaxed crystal, in PBE+D3."], "caution": "Some of these results are doubtful; see the notes after them.", "values": {"bulk_modulus_in_GPa": 317, "shear_modulus_in_GPa": 101, "Young's_modulus_in_GPa": 275}, "structure": {"origin_choice": 2, "cell": {"a": 4.224, "c": 7.935}, "sites": [["Mo", "8e", 0, 0.25, 0.1371], ["N", "4a", 0, 0.75, 0.125]], "relaxed_in": "PBE+D3", "starting_structure": "a measured one from the Crystallography Open Database"}, "notes_on_the_results": {"notes": ["Elastic constants in GPa (atoms relaxed under strains of about 2%, x along a and y in the plane of a and b): C₁₁ = 588, C₁₂ = 150, C₁₃ = 245, C₃₃ = 413, C₄₄ = 54.6, C₆₆ = 157.", "A polycrystal, by Hill's mean: bulk modulus 317 GPa, shear modulus 101 GPa, Young's modulus 275 GPa, Poisson's ratio 0.36.", "The constants are rough, as the different strains' results disagree by up to 42 GPa.", "A strain moves atoms by up to 0.07 Å, so a constant may depend on the strain's size."], "on_the_method": {"caveats": ["The constants are rough, as the different strains' results disagree by up to 42 GPa."]}}, "run_times": {"this_calculation": ["Our DFT code, PBE+D3 relaxation in a fixed cell for the elastic constants, 5 runs (6 atoms, 16×16×16 k-mesh): from 11 s (3 steps) to 2.4 min (12 steps) on 16 vCPUs, summing to 4.3 min.", "Our DFT code, PBE+D3 single point for the elastic constants (6 atoms, 16×16×16 k-mesh): 5 s on 4 vCPUs (AMD EPYC).", "Together these used 69 vCPU-minutes."]}}